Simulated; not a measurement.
{"series": "Knocking O, kicked with any ligands of its own, off a rearranged form of amorphous SiO₂ with OH, along the normal, after a modification (added HCl)", "what_changes": "the coverage, and with it the site", "about": "These values are gathered from the members' own records, and the series may have further members that aren't given here. A pair of members is compared in the methods that have both. The methods disagree on it if two put it in opposite orders, each by more than any stated margin, and it's otherwise too close to tell if one is within that margin. Signs are counted likewise. A percentage is null where the mean size is within the margin. Agreement between methods doesn't show that they're right.", "quantities": [{"quantity": "the least kick that takes it off, in eV", "methods_and_checks": ["Molecular dynamics in r²SCAN in VASP, on few k-points, with each threshold found to within 3%. Where surfaces are compared, each has one site, chosen for its few bonds to the host, and beside a foreign atom if any is. It needn't be the easiest site. A group's atoms all get the same velocity, and the threshold for a recoil of just one of them could be quite different. A sample was searched again in other functionals. Three thresholds in r²SCAN were checked against electron-beam damage. A threshold's largest part is the energy to free an atom, which was checked by 24 elements' cohesive energies, without zero-point or spin–orbit terms. In r²SCAN those are a mean of 0.36 eV (6%) off, and the differences between elements 0.51 eV (25%), of which 94% have the right sign. The three thresholds meet the marks that were set beforehand, and those differences miss theirs, of 20%. Neither check has a surface of this sort, so it's unchecked."], "members": [{"member": "none: OH from atom 74, with 1 bond to Si", "r²SCAN": 7.08}, {"member": "2 in the cell, or 1.4 per nm²: H₂O from atom 73, with 0 bonds to the rest", "r²SCAN": 1.1}, {"member": "4 in the cell, or 2.8 per nm²: H₃O from atom 90, with 0 bonds to the rest", "note": "H₂O, with HCl behind it, leaves. A weaker kick tears the group apart, so this doesn't show how strongly its leading atom is held. Its own record lists doubts.", "r²SCAN": 2.23}]}, {"quantity": "the frozen removal energy, in eV", "methods_and_checks": ["In VASP, on few k-points. The energy to take the kicked atoms far away with every atom frozen, theirs and the slab's, as single points on the r²SCAN structure. The slab and the free atoms are each neutral, and each the lowest that a few starting spins led to. The other methods start from r²SCAN's electronic states, and only rVV10 has long-range dispersion. Nothing relaxes, so it's more than a desorption energy. It can't be measured."], "members": [{"member": "none: OH from atom 74, with 1 bond to Si", "r²SCAN": 6.06, "r²SCAN+rVV10": 6.11, "PBEsol": 6.36, "RPBE": 5.69, "HSE06": 6.01}, {"member": "2 in the cell, or 1.4 per nm²: H₂O from atom 73, with 0 bonds to the rest", "r²SCAN": 0.99, "r²SCAN+rVV10": 1.13, "PBEsol": 1.01, "RPBE": 0.49, "HSE06": 0.83}, {"member": "4 in the cell, or 2.8 per nm²: H₃O from atom 90, with 0 bonds to the rest", "note": "Its own record lists doubts.", "r²SCAN": 6.91, "r²SCAN+rVV10": 7.01, "PBEsol": 6.79, "RPBE": 6.05, "HSE06": 7.13}], "agreement": {"margin": 0.1, "all methods": {"on_each_member's_sign": {"agree": 3, "disagree": 0}, "on_each_pair's_order": {"agree": 3, "disagree": 0}}, "r²SCAN+rVV10 against r²SCAN": {"on_each_member's_sign": {"agree": 3, "disagree": 0}, "on_each_pair's_order": {"agree": 3, "disagree": 0}, "mean_difference": 0.0967, "mean_absolute_difference_as_percent_of_the_mean_size": 2.1, "mean_absolute_difference_in_changes_between_members_as_percent_of_their_mean_size": 1.5}, "PBEsol against r²SCAN": {"on_each_member's_sign": {"agree": 3, "disagree": 0}, "on_each_pair's_order": {"agree": 3, "disagree": 0}, "mean_difference": 0.0667, "mean_absolute_difference_as_percent_of_the_mean_size": 3.2, "mean_absolute_difference_in_changes_between_members_as_percent_of_their_mean_size": 7.1}, "RPBE against r²SCAN": {"on_each_member's_sign": {"agree": 3, "disagree": 0}, "on_each_pair's_order": {"agree": 3, "disagree": 0}, "mean_difference": -0.577, "mean_absolute_difference_as_percent_of_the_mean_size": 12.4, "mean_absolute_difference_in_changes_between_members_as_percent_of_their_mean_size": 8.3}, "HSE06 against r²SCAN": {"on_each_member's_sign": {"agree": 3, "disagree": 0}, "on_each_pair's_order": {"agree": 3, "disagree": 0}, "mean_difference": 0.00333, "mean_absolute_difference_as_percent_of_the_mean_size": 3.1, "mean_absolute_difference_in_changes_between_members_as_percent_of_their_mean_size": 6.4}}}]}